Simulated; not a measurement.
{"formula": "LaPtAl5", "space_group": "P4/mmm", "property": "electric field gradients and quadrupole couplings", "method": {"name": "r²SCAN", "program": "dft", "known_error": "In our tests on 74 crystals, 83 quadrupole couplings of various elements lay typically 10% from the measured ones, and within 25% four times in five, though small ones can be far off."}, "notes": ["Spin–orbit coupling is left out, which can move the gradients at and beside Pt. In our tests it moved some heavy elements' by next to nothing, and Bi's in Bi₂Se₃ by over half."], "caution": "Some of these results are doubtful; see the notes after them.", "values": {"sites": null}, "structure": {"cell": {"a": 4.386, "c": 7.088}, "sites": [["La", "1a", 0, 0, 0], ["Pt", "1b", 0, 0, 0.5], ["Al", "1c", 0.5, 0.5, 0], ["Al", "4i", 0, 0.5, 0.3069]], "relaxed_in": "r²SCAN", "starting_structure": "a calculated one from the Alexandria database"}, "ground_state": {"method": "r²SCAN", "program": "dft", "energy_above_hull_meV_per_atom": 118, "magnetic_order": "none"}, "notes_on_the_results": {"notes": ["The gradients are for atoms at rest. Vzz is the tensor's principal value of largest size, in 10²¹ V/m², and η its asymmetry. A site's number counts its element's sites in the structure's order. None is given as a value, since a gradient at Pt didn't settle.", "The gradient at Pt didn't settle, since its Vzz of about −0.93 changes by 0.27 on a coarser mesh of k-points.", "Vzz at other sites: La +2.57, Al1 +1.37, Al2 +4.35.", "At another element's site that isn't called unsure, a coarser mesh of k-points may change the gradient by up to a quarter, or by 0.04 × 10²¹ V/m² where it is small."]}, "run_times": {"this_property": ["r²SCAN single point with electric field gradients (7 atoms, 2,704 k-points, 800 eV cutoff): 26 s on 16 vCPUs (AMD EPYC).", "r²SCAN single point with electric field gradients (7 atoms, 1,400 k-points, 800 eV cutoff): 93 s on 4 vCPUs (Intel Xeon).", "Together these used 13 vCPU-minutes."]}}